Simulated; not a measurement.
{"formula": "Sr(NO3)2", "space_group": "Pa-3", "property": "point defect", "of": {"defect": "Cl on O's site"}, "method": {"name": "r²SCAN supercell at one k-point, searched from several starting structures in PBEsol, relaxed in VASP, given its energies by single points in our DFT code, corrected for its size, and set against HSE06's band edges", "program": "VASP 6.6.1 for the supercells' structures, with our DFT code for their energies, our DFT code for the band edges and the permittivity, and pydefect 0.10.1 for the correction", "known_error": "Twenty donors' levels were 0.15 eV from measured ones on average, but the seven deeper than 0.1 eV were 0.4 off and the worst 1.4; formation energies were 0.5 eV off for Schottky and Frenkel pairs, nearly all in halides, and a like calculation of neutral oxygen vacancies was 0.8 eV off. All those tests but the oxygen vacancies' had VASP's energies for the supercells, and not our DFT code's. The cells weren't relaxed again in our DFT code, which would usually change the energies only slightly. A capture's relaxation and emission peak are more sensitive to that."}, "notes": ["Charges from +1 to −1 were calculated, in a supercell of 72 atoms whose images lie 11.0 Å apart. There, at one mean-value k-point, away from Γ, VASP relaxed eleven defect structures with PBEsol, and then, with r²SCAN, the best at each charge that the defect held. A relaxation stops, often at its first step in the second functional, once it is predicted to gain under 4 meV more in the first or 8 meV in the second, and that gain is counted. One that runs out of steps may have up to 50 meV left. The size correction (after Kumagai and Oba) uses a static permittivity of 5.6.", "The remaining notes are on the crystal's structure and ground state.", "The gap in r²SCAN is typically 20 to 30% too narrow, by our tests."], "caution": "Some of these results are doubtful; see the notes after them.", "values": {"host_band_gap_eV": 5.88, "stable_charges": [1, 0, -1], "transition_levels": [{"charges": "+1/0", "above_valence_band_eV": 2.25, "below_conduction_band_eV": 3.63}, {"charges": "0/-1", "above_valence_band_eV": 3.06, "below_conduction_band_eV": 2.82}], "formation_energy_with_fermi_level_at_valence_band_top_eV": {"+1": 1.05, "0": 3.29, "-1": 6.35}, "formation_energy_with_fermi_level_in_mid_gap_eV": 3.29, "growth_for_these_energies": {"chemical_potentials_from_elements_at_0_K_eV": {"Cl": -1.65, "O": -0.51}, "in_equilibrium_with": ["N₂ gas at 1000 K and 1 bar", "solid SrO from the Materials Project", "solid Sr₄OCl₆ from the Materials Project"]}, "unpaired_electrons": {"+1": 0, "0": 1, "-1": 0}, "capture_of_a_carrier": {"charge_before": -1, "captures": "hole", "zero_phonon_line_eV": 3.06, "relaxation_energy_eV": null, "mean_phonon_energy_meV": null, "huang_rhys_factor": null, "classical_barrier_to_nonradiative_capture_eV": null, "emission_peak_if_radiative_eV": null, "emission_width_at_300_K_eV": null}}, "structure": {"cell": {"a": 7.767}, "sites": [["Sr", "4a", 0, 0, 0], ["N", "8c", 0.3412, 0.3412, 0.3412], ["O", "24d", 0.0273, 0.7296, 0.7806]], "relaxed_in": "r²SCAN", "starting_structure": "a measured one from the Crystallography Open Database"}, "ground_state": {"method": "r²SCAN", "program": "our DFT code", "energy_above_hull_meV_per_atom": 0, "magnetic_order": "none"}, "notes_on_the_results": {"notes": ["Aligned by the mean electrostatic potential, HSE06's valence-band top lies 0.93 eV below r²SCAN's, and its conduction-band bottom 0.58 eV above r²SCAN's, whose gap is 4.36 eV with the supercell's settings. Unless it is said below, a deep level stays put while those edges move, so its depth changes by that edge's shift.", "The formation energies and levels are from single points in our DFT code with r²SCAN, at the same k-point, on the structures that VASP relaxed: the perfect cell's and the defect's at charges of +1, 0 and −1. The elements' energies are our DFT code's too, as the chemical potentials are. The structures, the spins, the orbitals that decide which states count and the relaxation that follows a capture are VASP's. So are r²SCAN's own gap and band edges above, and the energy by which the perfect crystal traps a carrier, which therefore compares only roughly with the energies here.", "At a charge of +1, it has 1 N at 1.78 Å, where O had 1 N at 1.25 Å, and lies 0.5 Å off the site. At a charge of 0, with one unpaired electron and 97% of the atoms' spin on one N, one Cl and two O, it has 1 N at 2.30 Å, 1 O at 2.78 Å and 2 Sr at 2.90 to 2.94 Å, where O had 1 N at 1.25 Å and 2 Sr at 2.71 to 2.82 Å, and lies 1.0 Å off the site. At a charge of −1, it has 8 O at 2.79 to 3.34 Å, 4 N at 2.89 to 3.13 Å and 2 Sr at 2.93 to 2.95 Å, where O had 2 N at 1.25 to 3.06 Å, 5 O at 2.17 to 3.04 Å and 2 Sr at 2.71 to 2.82 Å, and lies 1.5 Å off the site.", "By these energies the crystal can't form from N₂ and O₂ at 1000 K and 1 bar (−1.03 eV for N and −1.10 eV for O), so the growth that needs the least of those gases is taken, whether or not it is the best.", "At a charge of −1 the defect can capture a hole from the valence-band top, which frees 3.06 eV. The energy that the atoms then give to phonons is uncertain, since before they move the captured carrier may lie partly in a band, so it isn't given, and nor is what follows from it. Any error in HSE06's gap passes into these energies. The hole is taken from its band's edge, though by this method it first traps itself in this crystal, by 1.00 eV, which would lower the zero-phonon line by as much.", "Only the nearest neighbours are listed, so longer bonds may be left out. HSE06 often makes so wide a gap too narrow, by a few tenths of an eV or, in the widest, by over 2 eV, so levels may lie further from one edge or both than is given, and one just inside the true gap may be missed. The edges' error also passes into the formation energies of charged states, and of those with a shallow or localised carrier."]}, "run_times": {"this_property": ["Our DFT code, r²SCAN single point, 5 runs: from 7 s (36 atoms, 3×3×3 k-mesh) to 39 s (72 atoms, 1 k-point, spin-polarised) on 4 vCPUs (Intel Xeon), summing to 1.8 min.", "Our DFT code, HSE06 single point (36 atoms, 3×3×3 k-mesh): 44 s on 16 vCPUs (AMD EPYC).", "Our DFT code, HSE06 single point with band energies (36 atoms, 3×3×3 k-mesh, bands at 1 k-point): 76 s on 16 vCPUs (AMD EPYC).", "Our DFT code, r²SCAN single point with band energies (36 atoms, 54 k-points, bands at 4 k-points): 16 s on 4 vCPUs (AMD EPYC).", "Our DFT code, r²SCAN DFPT Γ-point phonons, permittivity and Born charges with their ground state (36 atoms, 3×3×3 k-mesh, further k-points of its own for the field's response): 47 s on 16 vCPUs (AMD EPYC).", "pydefect, finite-size charge corrections, 11 runs: 2 to 3 s each on 4 vCPUs, summing to 26 s.", "Its runs, timed or not, include those on the perfect crystal, and any on an element, but not those behind its hull of competing phases."]}}